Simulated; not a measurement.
{"series": "Se in place of the As on the dangling bonds in a stack of Al₂O₃ on As-terminated In₀.₅Ga₀.₅As(001)", "what_changes": "the site", "about": "These values are gathered from the members' own records, and the series may have further members that aren't given here. A pair of members is compared in the methods that have both. The methods disagree on it if two put it in opposite orders, each by more than any stated margin, and it's otherwise too close to tell if one is within that margin. Signs are counted likewise. A percentage is null where the mean size is within the margin. Agreement between methods doesn't show that they're right.", "quantities": [{"quantity": "the energy that passivation takes up, in eV, with atoms exchanged with their elements and the Fermi level at mid-gap in In₀.₅Ga₀.₅As", "methods_and_checks": ["Plane-wave PAW DFT, with waves that fade out about a cutoff of 510 eV and end at 561, the one k-point (¼, ¼, ¼) and 0.01 eV of Gaussian smearing. The meta-GGA r²SCAN and the screened hybrid HSE06 each relaxed all the atoms, at a fixed lattice. The learned potential PET-MAD proposed the forms. Each defect is in its lowest held charge, and a group such as OH is whole unless a note says otherwise. A layer's band edges are calculated apart, in the same functional on a k-mesh, and lined up by the potential at its inner atoms. They are the bulk material's, and lack a thin layer's confinement, though a monolayer's are those of the lone sheet. A crystal's have r²SCAN's shift from spin–orbit coupling, which nothing else has, and a glass's lie in the tails of its bands. Against 10 measured activation energies of H₂'s reaction with dangling bonds and of the H's loss, with zero-point terms, HSE06 was 0.35 eV off on average (16% of their size). That missed our marks, but beat predicting no change between like cases. The others' mean misses were: HISS 0.36 eV (17%), r²SCAN 0.39 eV (18%). At the Si and Ge of a channel, its barriers counted from H₂ in the gas were on average 0.33 eV too low (21%), and its energies to free an H atom 0.48 eV too high (18%). Some of the measured barriers count from H₂ dissolved in the oxide, which could move that first error by 0.1 eV (6%) either way. Those are all in Si, SiGe, SiC or SiO₂, and no other material's, passivant's or step's energy was checked. r²SCAN's anharmonic X–H stretches were on average 2.6% from 12 measured ones, some of them on free surfaces. That failed our check, as it did no better between like cases than predicting no change. Against 10 measured levels of dangling bonds at Si and SiC under SiO₂, HSE06 was 0.58 eV off on average (28% of the gap). That failed our check, as it did no better between like cases than predicting no change. On Si its +1/0 levels were on average 0.31 eV too low (28%), and its 0/−1 levels 0.13 eV too high (12%). On SiC those of a C adatom over a second-layer C, which may not be the measured centre, were 2.01 eV too high (62%). Against 46 measured levels of main-group defects in bulk crystals, placed in the middle of such stacks' channels, HSE06 gave a value for 43, and was 0.13 eV off on average (7% of the gap). That missed our marks, but beat predicting no change between like cases. Against 24 measured levels of transition metals placed likewise, HSE06 was 0.18 eV off on average (13% of the gap). That passed our check. Against 9 measured levels in insulators, which are less surely assigned, HSE06 gave a value for 7, and was 0.54 eV off on average (8% of the insulator's calculated gap), mostly too low. That missed our marks, but beat predicting no change between like cases. Against 36 measured valence offsets at insulators, HSE06 was 0.73 eV off on average (36% of their size), mostly too low. That missed our marks, but beat predicting no change between like cases. HSE06's isotropic hyperfine couplings were a median of 22% from 9 measured ones. That missed our marks, but beat predicting no change between like cases. For Al₂O₃ on As-terminated In₀.₅Ga₀.₅As(001), the HSE06 barrier for holes from In₀.₅Ga₀.₅As into amorphous Al₂O₃, as a mean over its interfaces, is 1.17 eV (44%) over one laboratory's measurement. For Al₂O₃ on As-terminated In₀.₅Ga₀.₅As(001), the HSE06 barrier for electrons from the valence edge of In₀.₅Ga₀.₅As into amorphous Al₂O₃, as a mean over its interfaces, is 1.76 eV (52%) under the median of 2 laboratories' measurements. On Al₂O₃ on As-terminated In₀.₅Ga₀.₅As(001): Its faces' As was allowed to bond to the film's metal but not to O, which sets a large dipole. Seven As atoms there are threefold. In HSE06 the film's bands, and probably its defects' levels with them, lie 1.7 eV lower against the channel than on a cation-terminated (001) face, and the barrier for electrons is 1.1 eV in place of 2.8. Measured barriers are nearer the latter."], "members": [{"member": "a dangling bond on As, backed by one Al, one Ga and one In, at H106, 1.1 Å into the In₀.₅Ga₀.₅As from interface 1, the upper As-terminated (001) face of In₀.₅Ga₀.₅As under Al₂O₃", "note": "At mid-gap HSE06 has the charge +1 when bare, and 0 with the passivant.", "HSE06": -1.0, "HISS": -1.08, "r²SCAN": -1.08}, {"member": "a dangling bond on As, backed by one Al, one Ga and one In, at H107, 0.8 Å into the In₀.₅Ga₀.₅As from interface 2, the lower As-terminated (001) face of In₀.₅Ga₀.₅As under Al₂O₃", "note": "At mid-gap HSE06 has the charge +1 when bare, and 0 with the passivant. Bare: In HSE06's charge +1 every held start rebonded, so that the defect left the site at which it was made, or spread into the glass. A level to a charge that stayed includes that rearrangement, which needn't be undone when the carrier returns. ", "HSE06": -0.93, "HISS": -1.04, "r²SCAN": -1.06}, {"member": "a dangling bond on As, backed by one As, one Ga and one In, at H105, 0.9 Å into the In₀.₅Ga₀.₅As from interface 1, the upper As-terminated (001) face of In₀.₅Ga₀.₅As under Al₂O₃", "note": "At mid-gap HSE06 has the charge −1 when bare, and 0 with the passivant. Bare: In r²SCAN the search found a lower electronic state for charge +1, whose energy is given without a relaxation of its own. With the passivant: In HSE06's charge −2 the stack has rebonded well beyond the defect, and an atom over 5 Å away has moved by over 1 Å. Its energy and levels include that rearrangement.", "HSE06": -1.07, "HISS": -1.11, "r²SCAN": -0.99}, {"member": "a dangling bond on As, backed by one As, one Ga and one In, at H108, 1.3 Å into the In₀.₅Ga₀.₅As from interface 2, the lower As-terminated (001) face of In₀.₅Ga₀.₅As under Al₂O₃", "note": "At mid-gap HSE06 has the charge −1 when bare, and 0 with the passivant. Bare: In HSE06's charge +1 every held start rebonded, so that the defect left the site at which it was made, or spread into the glass. A level to a charge that stayed includes that rearrangement, which needn't be undone when the carrier returns.", "HSE06": -0.85, "HISS": -0.84, "r²SCAN": -0.78}], "agreement": {"margin": 0.05, "all methods": {"on_each_member's_sign": {"agree": 4, "disagree": 0}, "on_each_pair's_order": {"agree": 3, "disagree": 2, "too_close_to_tell": 1}}, "HISS against HSE06": {"on_each_member's_sign": {"agree": 4, "disagree": 0}, "on_each_pair's_order": {"agree": 4, "disagree": 0, "too_close_to_tell": 2}, "mean_difference": -0.055, "mean_absolute_difference_as_percent_of_the_mean_size": 6.2, "mean_absolute_difference_in_changes_between_members_as_percent_of_their_mean_size": 54.8}, "r²SCAN against HSE06": {"on_each_member's_sign": {"agree": 4, "disagree": 0}, "on_each_pair's_order": {"agree": 3, "disagree": 2, "too_close_to_tell": 1}, "mean_difference": -0.015, "mean_absolute_difference_as_percent_of_the_mean_size": 9.4, "mean_absolute_difference_in_changes_between_members_as_percent_of_their_mean_size": 106.8}}}, {"quantity": "the level 0/−1 with the passivant, in eV over the valence edge of In₀.₅Ga₀.₅As", "methods_and_checks": ["Plane-wave PAW DFT, with waves that fade out about a cutoff of 510 eV and end at 561, the one k-point (¼, ¼, ¼) and 0.01 eV of Gaussian smearing. The meta-GGA r²SCAN and the screened hybrid HSE06 each relaxed all the atoms, at a fixed lattice. The learned potential PET-MAD proposed the forms. Each defect is in its lowest held charge, and a group such as OH is whole unless a note says otherwise. A layer's band edges are calculated apart, in the same functional on a k-mesh, and lined up by the potential at its inner atoms. They are the bulk material's, and lack a thin layer's confinement, though a monolayer's are those of the lone sheet. A crystal's have r²SCAN's shift from spin–orbit coupling, which nothing else has, and a glass's lie in the tails of its bands. Against 10 measured activation energies of H₂'s reaction with dangling bonds and of the H's loss, with zero-point terms, HSE06 was 0.35 eV off on average (16% of their size). That missed our marks, but beat predicting no change between like cases. The others' mean misses were: HISS 0.36 eV (17%), r²SCAN 0.39 eV (18%). At the Si and Ge of a channel, its barriers counted from H₂ in the gas were on average 0.33 eV too low (21%), and its energies to free an H atom 0.48 eV too high (18%). Some of the measured barriers count from H₂ dissolved in the oxide, which could move that first error by 0.1 eV (6%) either way. Those are all in Si, SiGe, SiC or SiO₂, and no other material's, passivant's or step's energy was checked. r²SCAN's anharmonic X–H stretches were on average 2.6% from 12 measured ones, some of them on free surfaces. That failed our check, as it did no better between like cases than predicting no change. Against 10 measured levels of dangling bonds at Si and SiC under SiO₂, HSE06 was 0.58 eV off on average (28% of the gap). That failed our check, as it did no better between like cases than predicting no change. On Si its +1/0 levels were on average 0.31 eV too low (28%), and its 0/−1 levels 0.13 eV too high (12%). On SiC those of a C adatom over a second-layer C, which may not be the measured centre, were 2.01 eV too high (62%). Against 46 measured levels of main-group defects in bulk crystals, placed in the middle of such stacks' channels, HSE06 gave a value for 43, and was 0.13 eV off on average (7% of the gap). That missed our marks, but beat predicting no change between like cases. Against 24 measured levels of transition metals placed likewise, HSE06 was 0.18 eV off on average (13% of the gap). That passed our check. Against 9 measured levels in insulators, which are less surely assigned, HSE06 gave a value for 7, and was 0.54 eV off on average (8% of the insulator's calculated gap), mostly too low. That missed our marks, but beat predicting no change between like cases. Against 36 measured valence offsets at insulators, HSE06 was 0.73 eV off on average (36% of their size), mostly too low. That missed our marks, but beat predicting no change between like cases. HSE06's isotropic hyperfine couplings were a median of 22% from 9 measured ones. That missed our marks, but beat predicting no change between like cases. For Al₂O₃ on As-terminated In₀.₅Ga₀.₅As(001), the HSE06 barrier for holes from In₀.₅Ga₀.₅As into amorphous Al₂O₃, as a mean over its interfaces, is 1.17 eV (44%) over one laboratory's measurement. For Al₂O₃ on As-terminated In₀.₅Ga₀.₅As(001), the HSE06 barrier for electrons from the valence edge of In₀.₅Ga₀.₅As into amorphous Al₂O₃, as a mean over its interfaces, is 1.76 eV (52%) under the median of 2 laboratories' measurements. On Al₂O₃ on As-terminated In₀.₅Ga₀.₅As(001): Its faces' As was allowed to bond to the film's metal but not to O, which sets a large dipole. Seven As atoms there are threefold. In HSE06 the film's bands, and probably its defects' levels with them, lie 1.7 eV lower against the channel than on a cation-terminated (001) face, and the barrier for electrons is 1.1 eV in place of 2.8. Measured barriers are nearer the latter."], "members": [{"member": "a dangling bond on As, backed by one As, one Ga and one In, at H105, 0.9 Å into the In₀.₅Ga₀.₅As from interface 1, the upper As-terminated (001) face of In₀.₅Ga₀.₅As under Al₂O₃", "note": "In HSE06 these two charges are never the lowest together. Bare: In r²SCAN the search found a lower electronic state for charge +1, whose energy is given without a relaxation of its own. With the passivant: In HSE06's charge −2 the stack has rebonded well beyond the defect, and an atom over 5 Å away has moved by over 1 Å. Its energy and levels include that rearrangement.", "HSE06": 0.87, "HISS": 0.94, "TASK": 0.59}, {"member": "a dangling bond on As, backed by one As, one Ga and one In, at H108, 1.3 Å into the In₀.₅Ga₀.₅As from interface 2, the lower As-terminated (001) face of In₀.₅Ga₀.₅As under Al₂O₃", "note": "In HSE06 these two charges are never the lowest together. Bare: In HSE06's charge +1 every held start rebonded, so that the defect left the site at which it was made, or spread into the glass. A level to a charge that stayed includes that rearrangement, which needn't be undone when the carrier returns.", "HSE06": 0.94, "HISS": 1.0, "TASK": 0.64, "r²SCAN": 0.6}]}, {"quantity": "the level 0/−2 with the passivant, in eV over the valence edge of In₀.₅Ga₀.₅As", "methods_and_checks": ["Plane-wave PAW DFT, with waves that fade out about a cutoff of 510 eV and end at 561, the one k-point (¼, ¼, ¼) and 0.01 eV of Gaussian smearing. The meta-GGA r²SCAN and the screened hybrid HSE06 each relaxed all the atoms, at a fixed lattice. The learned potential PET-MAD proposed the forms. Each defect is in its lowest held charge, and a group such as OH is whole unless a note says otherwise. A layer's band edges are calculated apart, in the same functional on a k-mesh, and lined up by the potential at its inner atoms. They are the bulk material's, and lack a thin layer's confinement, though a monolayer's are those of the lone sheet. A crystal's have r²SCAN's shift from spin–orbit coupling, which nothing else has, and a glass's lie in the tails of its bands. Against 10 measured activation energies of H₂'s reaction with dangling bonds and of the H's loss, with zero-point terms, HSE06 was 0.35 eV off on average (16% of their size). That missed our marks, but beat predicting no change between like cases. The others' mean misses were: HISS 0.36 eV (17%), r²SCAN 0.39 eV (18%). At the Si and Ge of a channel, its barriers counted from H₂ in the gas were on average 0.33 eV too low (21%), and its energies to free an H atom 0.48 eV too high (18%). Some of the measured barriers count from H₂ dissolved in the oxide, which could move that first error by 0.1 eV (6%) either way. Those are all in Si, SiGe, SiC or SiO₂, and no other material's, passivant's or step's energy was checked. r²SCAN's anharmonic X–H stretches were on average 2.6% from 12 measured ones, some of them on free surfaces. That failed our check, as it did no better between like cases than predicting no change. Against 10 measured levels of dangling bonds at Si and SiC under SiO₂, HSE06 was 0.58 eV off on average (28% of the gap). That failed our check, as it did no better between like cases than predicting no change. On Si its +1/0 levels were on average 0.31 eV too low (28%), and its 0/−1 levels 0.13 eV too high (12%). On SiC those of a C adatom over a second-layer C, which may not be the measured centre, were 2.01 eV too high (62%). Against 46 measured levels of main-group defects in bulk crystals, placed in the middle of such stacks' channels, HSE06 gave a value for 43, and was 0.13 eV off on average (7% of the gap). That missed our marks, but beat predicting no change between like cases. Against 24 measured levels of transition metals placed likewise, HSE06 was 0.18 eV off on average (13% of the gap). That passed our check. Against 9 measured levels in insulators, which are less surely assigned, HSE06 gave a value for 7, and was 0.54 eV off on average (8% of the insulator's calculated gap), mostly too low. That missed our marks, but beat predicting no change between like cases. Against 36 measured valence offsets at insulators, HSE06 was 0.73 eV off on average (36% of their size), mostly too low. That missed our marks, but beat predicting no change between like cases. HSE06's isotropic hyperfine couplings were a median of 22% from 9 measured ones. That missed our marks, but beat predicting no change between like cases. For Al₂O₃ on As-terminated In₀.₅Ga₀.₅As(001), the HSE06 barrier for holes from In₀.₅Ga₀.₅As into amorphous Al₂O₃, as a mean over its interfaces, is 1.17 eV (44%) over one laboratory's measurement. For Al₂O₃ on As-terminated In₀.₅Ga₀.₅As(001), the HSE06 barrier for electrons from the valence edge of In₀.₅Ga₀.₅As into amorphous Al₂O₃, as a mean over its interfaces, is 1.76 eV (52%) under the median of 2 laboratories' measurements. On Al₂O₃ on As-terminated In₀.₅Ga₀.₅As(001): Its faces' As was allowed to bond to the film's metal but not to O, which sets a large dipole. Seven As atoms there are threefold. In HSE06 the film's bands, and probably its defects' levels with them, lie 1.7 eV lower against the channel than on a cation-terminated (001) face, and the barrier for electrons is 1.1 eV in place of 2.8. Measured barriers are nearer the latter."], "members": [{"member": "a dangling bond on As, backed by one As, one Ga and one In, at H105, 0.9 Å into the In₀.₅Ga₀.₅As from interface 1, the upper As-terminated (001) face of In₀.₅Ga₀.₅As under Al₂O₃", "note": "Bare: In r²SCAN the search found a lower electronic state for charge +1, whose energy is given without a relaxation of its own. With the passivant: In HSE06's charge −2 the stack has rebonded well beyond the defect, and an atom over 5 Å away has moved by over 1 Å. Its energy and levels include that rearrangement.", "r²SCAN": 0.2}, {"member": "a dangling bond on As, backed by one As, one Ga and one In, at H108, 1.3 Å into the In₀.₅Ga₀.₅As from interface 2, the lower As-terminated (001) face of In₀.₅Ga₀.₅As under Al₂O₃", "note": "Bare: In HSE06's charge +1 every held start rebonded, so that the defect left the site at which it was made, or spread into the glass. A level to a charge that stayed includes that rearrangement, which needn't be undone when the carrier returns.", "HSE06": 0.82, "HISS": 0.94, "TASK": 0.57}]}, {"quantity": "the level −1/−2 with the passivant, in eV over the valence edge of In₀.₅Ga₀.₅As", "methods_and_checks": ["Plane-wave PAW DFT, with waves that fade out about a cutoff of 510 eV and end at 561, the one k-point (¼, ¼, ¼) and 0.01 eV of Gaussian smearing. The meta-GGA r²SCAN and the screened hybrid HSE06 each relaxed all the atoms, at a fixed lattice. The learned potential PET-MAD proposed the forms. Each defect is in its lowest held charge, and a group such as OH is whole unless a note says otherwise. A layer's band edges are calculated apart, in the same functional on a k-mesh, and lined up by the potential at its inner atoms. They are the bulk material's, and lack a thin layer's confinement, though a monolayer's are those of the lone sheet. A crystal's have r²SCAN's shift from spin–orbit coupling, which nothing else has, and a glass's lie in the tails of its bands. Against 10 measured activation energies of H₂'s reaction with dangling bonds and of the H's loss, with zero-point terms, HSE06 was 0.35 eV off on average (16% of their size). That missed our marks, but beat predicting no change between like cases. The others' mean misses were: HISS 0.36 eV (17%), r²SCAN 0.39 eV (18%). At the Si and Ge of a channel, its barriers counted from H₂ in the gas were on average 0.33 eV too low (21%), and its energies to free an H atom 0.48 eV too high (18%). Some of the measured barriers count from H₂ dissolved in the oxide, which could move that first error by 0.1 eV (6%) either way. Those are all in Si, SiGe, SiC or SiO₂, and no other material's, passivant's or step's energy was checked. r²SCAN's anharmonic X–H stretches were on average 2.6% from 12 measured ones, some of them on free surfaces. That failed our check, as it did no better between like cases than predicting no change. Against 10 measured levels of dangling bonds at Si and SiC under SiO₂, HSE06 was 0.58 eV off on average (28% of the gap). That failed our check, as it did no better between like cases than predicting no change. On Si its +1/0 levels were on average 0.31 eV too low (28%), and its 0/−1 levels 0.13 eV too high (12%). On SiC those of a C adatom over a second-layer C, which may not be the measured centre, were 2.01 eV too high (62%). Against 46 measured levels of main-group defects in bulk crystals, placed in the middle of such stacks' channels, HSE06 gave a value for 43, and was 0.13 eV off on average (7% of the gap). That missed our marks, but beat predicting no change between like cases. Against 24 measured levels of transition metals placed likewise, HSE06 was 0.18 eV off on average (13% of the gap). That passed our check. Against 9 measured levels in insulators, which are less surely assigned, HSE06 gave a value for 7, and was 0.54 eV off on average (8% of the insulator's calculated gap), mostly too low. That missed our marks, but beat predicting no change between like cases. Against 36 measured valence offsets at insulators, HSE06 was 0.73 eV off on average (36% of their size), mostly too low. That missed our marks, but beat predicting no change between like cases. HSE06's isotropic hyperfine couplings were a median of 22% from 9 measured ones. That missed our marks, but beat predicting no change between like cases. For Al₂O₃ on As-terminated In₀.₅Ga₀.₅As(001), the HSE06 barrier for holes from In₀.₅Ga₀.₅As into amorphous Al₂O₃, as a mean over its interfaces, is 1.17 eV (44%) over one laboratory's measurement. For Al₂O₃ on As-terminated In₀.₅Ga₀.₅As(001), the HSE06 barrier for electrons from the valence edge of In₀.₅Ga₀.₅As into amorphous Al₂O₃, as a mean over its interfaces, is 1.76 eV (52%) under the median of 2 laboratories' measurements. On Al₂O₃ on As-terminated In₀.₅Ga₀.₅As(001): Its faces' As was allowed to bond to the film's metal but not to O, which sets a large dipole. Seven As atoms there are threefold. In HSE06 the film's bands, and probably its defects' levels with them, lie 1.7 eV lower against the channel than on a cation-terminated (001) face, and the barrier for electrons is 1.1 eV in place of 2.8. Measured barriers are nearer the latter."], "members": [{"member": "a dangling bond on As, backed by one As, one Ga and one In, at H105, 0.9 Å into the In₀.₅Ga₀.₅As from interface 1, the upper As-terminated (001) face of In₀.₅Ga₀.₅As under Al₂O₃", "note": "In HSE06 these two charges are never the lowest together. Bare: In r²SCAN the search found a lower electronic state for charge +1, whose energy is given without a relaxation of its own. With the passivant: In HSE06's charge −2 the stack has rebonded well beyond the defect, and an atom over 5 Å away has moved by over 1 Å. Its energy and levels include that rearrangement.", "HSE06": 0.04}, {"member": "a dangling bond on As, backed by one As, one Ga and one In, at H108, 1.3 Å into the In₀.₅Ga₀.₅As from interface 2, the lower As-terminated (001) face of In₀.₅Ga₀.₅As under Al₂O₃", "note": "In HSE06 these two charges are never the lowest together. Bare: In HSE06's charge +1 every held start rebonded, so that the defect left the site at which it was made, or spread into the glass. A level to a charge that stayed includes that rearrangement, which needn't be undone when the carrier returns.", "HSE06": 0.71, "HISS": 0.88, "TASK": 0.5, "r²SCAN": 0.49}]}]}